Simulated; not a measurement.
{"formula": "HfSnS2", "space_group": "R-3m", "property": "orbital make-up of the electronic states", "method": {"name": "r²SCAN, with Löwdin's projections of the states", "program": "our DFT code", "known_error": "In our tests on 61 crystals, our DFT code and VASP agreed within 0.05 eV on a centre and 1 point on a share nine times in ten, but another choice of orbitals often changes a share by 10 to 60% of itself, and typically moves a centre by 0.1 eV, or by 0.3 for an early metal's d and 0.7 for a metal's p."}, "notes": ["Our DFT code projects the states on free atoms' orbitals, made orthogonal by Löwdin's method, and our own script averages over energy, so counts and shares are approximate.", "A shell's centre is the mean energy of the middle 80% of its filled states, over all its element's atoms, and its marks are the means around their 10% and 90% points. Its count includes its share of the bonds, so a formally empty shell has one too.", "Energies are from the Fermi level, and states are counted down to −17 eV. A shell may have gaps between its marks, so its centre is a mean and needn't be a level. Weight in a distant band can pull a mark far out, and the centre too.", "Densities of states are of both spins, and are converged to about 5%, except beside narrow peaks and in dips. Those at the Fermi level are averaged over about 0.1 eV, so beside a steep edge they take in its tail.", "The rest of the states lies in shells that aren't named, such as most elements' outer s, or in no orbital, as between the atoms. Most metals' empty p shells aren't projected on, so their neighbours' counts and shares take in part of that weight.", "These states are calculated without spin–orbit coupling, which would split Hf 5d and Sn 5p."], "structure": {"cell": {"a": 3.535, "c": 26.303}, "sites": [["Hf", "3a", 0, 0, 0], ["Sn", "3b", 0, 0, 0.5], ["S", "6c", 0, 0, 0.3909]], "relaxed_in": "r²SCAN", "starting_structure": "a calculated one from the Alexandria database"}, "values": {"filled_shells": {"Hf 5d": {"electrons_per_atom": 2.9, "centre_eV": null, "lower_mark_eV": null, "upper_mark_eV": -0.5}, "Sn 5s": {"electrons_per_atom": 1.8, "centre_eV": -6.53, "lower_mark_eV": -8.8, "upper_mark_eV": -2.3}, "Sn 5p": {"electrons_per_atom": 2.0, "centre_eV": -3.0, "lower_mark_eV": null, "upper_mark_eV": -0.4}, "S 3p": {"electrons_per_atom": 4.6, "centre_eV": -4.42, "lower_mark_eV": -6.4, "upper_mark_eV": -2.8}}, "states_at_the_fermi_level_per_eV_per_atom": 0.46, "mean_states_per_eV_per_atom_in_ranges_from_the_fermi_level": {"−1.5 to 0 eV": 0.22, "−0.3 to 0 eV": 0.45, "0 to 0.3 eV": 0.47, "0 to 1.5 eV": 0.47}, "shares_at_the_fermi_level_percent": {"Hf 5d": 49, "Sn 5p": 30, "S 3p": 11, "Sn 5s": 4, "the rest": 6}, "states_at_the_fermi_level_per_eV_per_atom_of_its_element": {"Hf 5d": 0.9, "Sn 5s": 0.069, "Sn 5p": 0.56, "S 3p": 0.1}}, "ground_state": {"method": "r²SCAN", "program": "our DFT code", "energy_above_hull_meV_per_atom": 144, "magnetic_order": "none"}, "notes_on_the_results": {"notes": ["Part of Hf 5d lies far down, among the s bands, which pull its lower mark down to −12.4 eV, and can pull its centre too, which comes out at −4.82 eV, so neither is given as a value.", "Part of Sn 5p lies far down, among the s bands, which pull its lower mark down to −8.5 eV, so that isn't given as a value.", "Within 1.5 eV of the Fermi level the density of states, per eV and atom and averaged over about 0.1 eV, is highest (0.57) at +1.00 eV. Within 1.5 eV of the Fermi level it is lowest (0.11) at −1.10 eV."]}, "run_times": {"this_property": ["Our DFT code, r²SCAN single point with density of states (4 atoms, 12×12×12 k-mesh, 22×22×22 k-mesh for the density of states): 16 s on 16 vCPUs (AMD EPYC)."]}}